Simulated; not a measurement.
{"formula": "La2ScZrP4", "space_group": "P2/m", "property": "orbital make-up of the electronic states", "method": {"name": "r²SCAN, with Löwdin's projections of the states", "program": "our DFT code", "known_error": "In our tests on 61 crystals, our DFT code and VASP agreed within 0.05 eV on a centre and 1 point on a share nine times in ten, but another choice of orbitals often changes a share by 10 to 60% of itself, and typically moves a centre by 0.1 eV, or by 0.3 for an early metal's d and 0.7 for a metal's p."}, "notes": ["Our DFT code projects the states on free atoms' orbitals, made orthogonal by Löwdin's method, and our own script averages over energy, so counts and shares are approximate.", "A shell's centre is the mean energy of the middle 80% of its filled states, over all its element's atoms, and its marks are the means around their 10% and 90% points. Its count includes its share of the bonds, so a formally empty shell has one too.", "Energies are from the Fermi level, and states are counted down to −12 eV, or −17 for La 5d, Sc 3d, Zr 4d and P 3p. A shell may have gaps between its marks, so its centre is a mean and needn't be a level. Weight in a distant band can pull a mark far out, and the centre too.", "Densities of states are of both spins, and are converged to about 5%, except beside narrow peaks and in dips. Those at the Fermi level are averaged over about 0.1 eV, so beside a steep edge they take in its tail.", "The rest of the states lies in shells that aren't named, such as most elements' outer s, or in no orbital, as between the atoms. Most metals' empty p shells aren't projected on, so their neighbours' counts and shares take in part of that weight.", "The d shells of La and Sc are wide enough to take in part of the neighbours' states, so their weight in the filled states and at the Fermi level can be too high.", "The f shell of La is empty in the free atom, so its count is mixed in from other states, and its weight in the filled states and at the Fermi level depends much on the projection."], "values": {"filled_shells": {"La 5d": {"electrons_per_atom": 2.1, "centre_eV": null, "lower_mark_eV": null, "upper_mark_eV": -1.1}, "La 4f": {"electrons_per_atom": 0.2, "centre_eV": -2.08, "lower_mark_eV": -5.5, "upper_mark_eV": -0.5}, "Sc 3d": {"electrons_per_atom": 1.7, "centre_eV": null, "lower_mark_eV": null, "upper_mark_eV": -1.2}, "Zr 4d": {"electrons_per_atom": 2.8, "centre_eV": null, "lower_mark_eV": null, "upper_mark_eV": -1.1}, "P 3p": {"electrons_per_atom": 3.9, "centre_eV": -2.79, "lower_mark_eV": -4.2, "upper_mark_eV": -1.6}}, "states_at_the_fermi_level_per_eV_per_atom": 0.23, "mean_states_per_eV_per_atom_in_ranges_from_the_fermi_level": {"−1.5 to 0 eV": 0.18, "−0.3 to 0 eV": 0.2, "0 to 0.3 eV": 0.33, "0 to 1.5 eV": 0.45}, "shares_at_the_fermi_level_percent": {"La 5d": 31, "Zr 4d": 27, "P 3p": 17, "Sc 3d": 13, "La 4f": 7, "the rest": 5}, "states_at_the_fermi_level_per_eV_per_atom_of_its_element": {"La 5d": 0.28, "La 4f": 0.061, "Sc 3d": 0.24, "Zr 4d": 0.51, "P 3p": 0.08}}, "structure": {"cell": {"a": 6.913, "b": 3.99, "c": 6.987, "beta": 109.2}, "sites": [["La", "1a", 0, 0, 0], ["La", "1e", 0.5, 0.5, 0], ["Sc", "1f", 0, 0.5, 0.5], ["Zr", "1g", 0.5, 0, 0.5], ["P", "2m", 0.2414, 0, 0.7187], ["P", "2n", 0.2617, 0.5, 0.2811]], "relaxed_in": "r²SCAN", "starting_structure": "a calculated one from the Alexandria database"}, "ground_state": {"method": "r²SCAN", "program": "our DFT code", "energy_above_hull_meV_per_atom": 42, "magnetic_order": "none"}, "notes_on_the_results": {"notes": ["Part of La 5d lies far down, among the s bands, which pull its lower mark down to −9.4 eV, and can pull its centre too, which comes out at −3.28 eV, so neither is given as a value.", "Part of Sc 3d lies far down, among the s bands, which pull its lower mark down to −7.2 eV, and can pull its centre too, which comes out at −2.60 eV, so neither is given as a value.", "Part of Zr 4d lies far down, among the s bands, which pull its lower mark down to −7.7 eV, and can pull its centre too, which comes out at −3.09 eV, so neither is given as a value.", "Within 1.5 eV of the Fermi level the density of states, per eV and atom and averaged over about 0.1 eV, is highest (0.63) at the upper end of that range. Within 1.5 eV of the Fermi level it is lowest (0.096) at −0.85 eV."]}, "run_times": {"this_property": ["Our DFT code, r²SCAN single point with density of states (8 atoms, 324 k-points, 1,700-point k-mesh for the density of states): 29 s on 16 vCPUs (AMD EPYC)."]}}